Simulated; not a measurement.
{"formula": "Tl2CuCl2F2", "space_group": "Cmce", "property": "effective masses", "method": {"name": "r²SCAN+rVV10 without spin–orbit coupling or phonons, as the bare bands' conductivity masses, averaged over each edge's carriers at 300 K", "program": "The DFT code and BoltzTraP2 26.3.1"}, "notes": ["A carrier's mass is the harmonic mean over directions.", "The distance to the next band is the least at one k-point, among the states within 0.1 eV of the edge.", "Spin–orbit coupling splits a degenerate valence top, and can make the holes' density-of-states mass lighter.", "The moments are held in their order, which a real crystal may have lost at 300 K. Another order, even of nearly the same energy, can halve or double a heavy mass.", "The remaining notes are on the crystal's structure and ground state.", "r²SCAN binds monovalent Cu in halides too weakly against divalent Cu and the metal, by 0.3 to 0.5 eV for each Cu atom in our tests against measurement. So it makes the real CuCl, CuBr and CuI unstable, and halides with less Cu too stable.", "Without a U, the gap in r²SCAN+rVV10 of a compound with moments on an open d shell can be several times too narrow.", "r²SCAN+rVV10 can choose the wrong magnetic order, or give one to a crystal that really has none."], "caution": "Some of these results are doubtful; see the notes after them.", "structure": {"cell": {"a": 14.744, "b": 6.333, "c": 6.333}, "sites": [["Tl", "8d", 0.3755, 0, 0], ["Cu", "4a", 0, 0, 0], ["Cl", "8d", 0.1566, 0, 0], ["F", "8f", 0, 0.2113, 0.2113]], "relaxed_in": "r²SCAN+rVV10", "starting_structure": "a calculated one, made by putting other elements into a structure from the Materials Project or the Crystallography Open Database and relaxing it with the learned potential PET-OMat"}, "values": {"electron_mass_mₑ": 11, "electron_masses_by_direction_mₑ": {"along a": 7.6, "along b": 13, "along c": 13}, "electron_density_of_states_mass_mₑ": 15, "effective_density_of_conduction_states_at_300_K_per_cm3": 1.4e+21, "distance_to_the_next_conduction_band_of_its_spin_eV": 0.0, "hole_mass_mₑ": 0.87, "hole_masses_by_direction_mₑ": {"along c": 0.65, "along b": 0.65, "along a": 2.6}, "hole_density_of_states_mass_mₑ": 1.5, "effective_density_of_valence_states_at_300_K_per_cm3": 4.4e+19, "distance_to_the_next_valence_band_of_its_spin_eV": 0.0}, "ground_state": {"method": "r²SCAN+rVV10", "program": "dft", "energy_above_hull_meV_per_atom": 4, "magnetic_order": "antiferromagnetic"}, "notes_on_the_results": {"notes": ["Two bands of one spin meet at the valence top, to within 5 meV.", "The gap of these bands, 1.15 eV, is well under HSE06's, 2.58, but HSE06 can overstate the gaps of such compounds, so either may be the nearer.", "The magnetic cell is twice as large as the crystal's primitive cell. That folds the bands, so the next band can be the same one, brought from another wavevector."], "on_the_method": {"known_error": "We have no test on magnets or on bands as narrow as its electrons', whose masses depend strongly on the functional, and whose real carriers often hop as small polarons."}}, "run_times": {"this_property": ["r²SCAN+rVV10 single point with band energies, 9 runs (28 atoms, 72 k-points, spin-polarised): from 15 s (bands at 1 k-point) to 1.9 min (bands at 207 k-points) on 16 vCPUs, summing to 10 min.", "BoltzTraP2, band interpolation and Boltzmann transport (28 atoms, 20 bands, 474 irreducible k-points): 13 s on 4 vCPUs (AMD EPYC).", "Together these used 2.7 vCPU-hours."]}}